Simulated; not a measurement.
{"reaction": "W(C6H6)(CO)3 → W(C6H6)(CO)2 + CO", "what": "Loss of CO from (benzene)tricarbonyltungsten as a neutral molecule, in the gas", "ligands": {"C6H6": "benzene", "CO": "carbonyl"}, "about": "Each species is calculated as one uncharged molecule in vacuum, in its lowest form found, whatever its form in a real solid, liquid or vapour. Molecules are chosen to fill series, and some have never been made.", "series": ["Loss of CO from M(C6H6)(CO)3 as a neutral molecule, in the gas"], "method": {"program": "The DFT code, in Gaussian basis sets, with all electrons and scalar relativity (X2C).", "structures": "Shapes, conformers and spins were searched with the learned potential OrbMol-v2. The lowest few of each spin were then relaxed in PBE0-D3(BJ), which also gave the harmonic vibrations. That used x2c-TZVPPall on C and H, and the energies' basis on other atoms.", "energies": "Single points on those structures, each with a search for lower electronic states, in x2c-TZVPPall (quadruple zeta from K on) with added diffuse functions, and with no counterpoise correction. Open shells are unrestricted, and so is a singlet where that lowers it. Each species has the spin that is lowest in ωB97M-V, which is the main method. ωB97M(2) is a double hybrid. Its second-order term can fail badly for a partly filled d shell, above all in the first row.", "CCSD(T)": "On restricted Hartree–Fock orbitals, in x2c-TZVPPall, plus MP2's change on going to x2c-QZVPPall with added diffuse functions. Hf to Hg instead have cc-pwCVTZ-PP and cc-pwCVQZ-PP, with core potentials. The valence is correlated, with any shells just under it, and the rest is frozen. It isn't extrapolated to a complete basis.", "thermal_terms": "An ideal gas at 1 bar, of rigid rotors with PBE0-D3(BJ)'s unscaled harmonic vibrations. The entropy of modes under about 100 cm⁻¹ is damped by Grimme's formula. Only one conformer counts, so entropies and free energies of floppy molecules are rough. All the methods share these terms, and the spin–orbit shift.", "charges_and_bond_orders": "Intrinsic charges and spin populations come from the DFT code's own form of intrinsic atomic orbitals, and bond orders are Wiberg–Mayer indices in similar orbitals.", "spin_orbit_coupling": "Its shift is that of self-consistent two-component PBE0, in a triple-zeta basis with spin–orbit core potentials on heavy atoms. A light degenerate radical has its first-order lowering instead, and a free F, Cl or Br atom has its hydride's shift plus that lowering (an atom's from the DFT code's built-in PBE atom)."}, "check_against_measurements": "On 25 measured binding enthalpies of neutral ligands (mostly CO on transition metals, and amines and ethers on group 13), ωB97M-V is off by a mean of 13 kJ/mol (12%), and misses the marks that were set beforehand. Its changes between like molecules are 52% off, and 23 of the 27 clear ones have the right sign. The other methods' mean errors are PBE0-D3(BJ) 14% (a miss), r²SCAN-D4 17% (a miss), ωB97M(2) 27% (a miss), CCSD(T) 9.9% on 18. CCSD(T)'s leaves out 2 cases with a free Cu atom or opposed spins, withheld by a rule made after this check showed that such values can be far off.", "check_of_the_search": "Of 139 random reactions that were searched again, with 2.5 times the effort and other random starts, 0 of 263 species and 2 of 32 saddles came out over 4 kJ/mol lower. The largest fall in a barrier was 41 kJ/mol (13%). The reaction enthalpies moved by a mean of 0.1 kJ/mol (0.04%). That leaves out 1 whose repeat hadn't ended.", "doubts": ["Some of these results are doubtful; see the notes after them."], "products_less_reactants": {"enthalpy_at_298_K_kJ_per_mol": {"ωB97M-V": 238.5, "PBE0-D3(BJ)": 267.8, "r²SCAN-D4": 277.6, "ωB97M(2)": 251.4, "CCSD(T)": 238.0}, "agreement": "The 5 values agree on its sign. They span 40 kJ/mol, or 17% of ωB97M-V's.", "its_parts_kJ_per_mol": {"ωB97M-V electronic energy": 249.1, "spin–orbit shift": -2.4, "PBE0-D3(BJ) zero-point energy": -11.0, "heating to 298 K": 2.7}, "PBE0-D3(BJ)_entropy_at_298_K_J_per_mol_K": 158, "ωB97M-V_Gibbs_energy_at_1_bar_kJ_per_mol": {"298 K": 191, "500 K": 158, "700 K": 126}, "D3(BJ)_dispersion's_part_of_PBE0's_value_kJ_per_mol": 10.2}, "the_broken_bond_in_PBE0-D3(BJ)": {"ligand": "CO", "distances_Å": {"W–C": 1.972}, "bond_order": 1.11, "relaxed_force_constant_N_per_m": 326, "ligand's_intrinsic_charge_e": -0.1, "ligand's_Bader_charge_e": -0.38, "electronic_energy_to_part_the_unrelaxed_fragments_kJ_per_mol": 297, "their_relaxation_afterwards_kJ_per_mol": {"the rest": -15, "the ligand": -4}}, "ceilings_on_the_rate": {"method": "A rough ceiling, as no path was searched: the equilibrium constant, times the rate at which the two products would rejoin if every collision of hard spheres 5 Å across did so, and at most kT/h. A barrier to rejoining, a change of spin or the need to line up makes the real rate lower, perhaps by powers of ten. It's the forward rate alone, in the high-pressure limit, so a small molecule at a reactor's pressure can be far slower, and a surface far faster. The rates aren't checked against measurements, and an error of 10 kJ/mol changes one 8-fold at 300 °C. The methods share their entropies, whose error can be tenfold too, and isn't in the spread.", "200 °C": {"log10_of_the_rate_per_s": {"ωB97M-V": -8.1, "PBE0-D3(BJ)": -11.3, "r²SCAN-D4": -12.4, "ωB97M(2)": -9.5, "CCSD(T)": -8.1}, "spread_across_methods_in_powers_of_ten": 4.4, "in_ωB97M-V": {"set_by": "the products' parting", "ΔH_kJ_per_mol": 238, "log10_of_the_prefactor_of_exp(−ΔH/RT)_per_s": 18.1}}, "300 °C": {"log10_of_the_rate_per_s": {"ωB97M-V": -3.5, "PBE0-D3(BJ)": -6.2, "r²SCAN-D4": -7.1, "ωB97M(2)": -4.7, "CCSD(T)": -3.5}, "spread_across_methods_in_powers_of_ten": 3.6, "in_ωB97M-V": {"set_by": "the products' parting", "ΔH_kJ_per_mol": 237, "log10_of_the_prefactor_of_exp(−ΔH/RT)_per_s": 18.1}}, "400 °C": {"log10_of_the_rate_per_s": {"ωB97M-V": -0.3, "PBE0-D3(BJ)": -2.6, "r²SCAN-D4": -3.3, "ωB97M(2)": -1.3, "CCSD(T)": -0.3}, "spread_across_methods_in_powers_of_ten": 3.1, "in_ωB97M-V": {"set_by": "the products' parting", "ΔH_kJ_per_mol": 236, "log10_of_the_prefactor_of_exp(−ΔH/RT)_per_s": 18.0}}}, "species": [{"species": "W(C6H6)(CO)3", "name": "(benzene)tricarbonyltungsten", "formula": "C9H6O3W", "spin": "singlet", "spins_tried": ["singlet", "triplet", "quintet"], "starts_relaxed": {"by the learned potential": 38, "by DFT, until clearly higher": 8}, "in_PBE0-D3(BJ)": {"bonds_to_the_centre": [{"ligand": "C6H6", "count": 1, "binds": "by 6 of its 6 possible donor atoms", "distances_Å": {"W–C": [2.327, 2.327, 2.327, 2.328, 2.328, 2.329]}, "sum_of_those_bonds'_orders": 1.62, "ligand's_intrinsic_charge_e": -0.06}, {"ligand": "CO", "count": 3, "distances_Å": {"W–C": 1.972}, "bond_order": 1.11, "relaxed_force_constant_N_per_m": 326, "ligand's_intrinsic_charge_e": -0.1}], "angles_degrees": {"C–W–C": [87], "C–W–C6H6": [127]}, "centre's_charge_e": {"intrinsic": 0.37, "Bader": 1.41}, "dipole_moment_D": 6.1, "highest_filled_level_eV": -6.12, "orbital_gap_eV": 4.6, "zero_point_energy_kJ_per_mol": 336.1, "entropy_at_298_K_J_per_mol_K": 453, "strongest_harmonic_infrared_bands_[cm⁻¹,km/mol]": [[287, 42], [524, 46], [612, 52], [2025, 2335], [2090, 1367]], "atoms_Å": "W 0.000 0.000 0.000; C -1.036 1.726 -1.170; C -1.352 0.524 -1.820; C -1.982 -0.531 -1.101; C -2.283 -0.369 0.261; C -1.962 0.851 0.921; C -1.341 1.890 0.211; H -0.539 2.519 -1.710; H -1.099 0.389 -2.862; H -2.206 -1.464 -1.597; H -2.739 -1.177 0.813; H -2.175 0.967 1.974; H -1.076 2.807 0.717; C 1.071 -1.306 -1.019; O 1.668 -2.067 -1.639; C 1.672 1.009 0.273; O 2.628 1.630 0.424; C 0.472 -1.025 1.617; O 0.712 -1.620 2.572"}}, {"species": "W(C6H6)(CO)2", "name": "(benzene)dicarbonyltungsten", "formula": "C8H6O2W", "spin": "singlet", "spins_tried": ["singlet", "triplet", "quintet"], "electronic_energies_of_other_low_spins_over_this_one_kJ_per_mol": {"triplet": {"ωB97M-V": 18.6, "PBE0-D3(BJ)": 21.2, "r²SCAN-D4": 19.5, "ωB97M(2)": 36.5}}, "starts_relaxed": {"by the learned potential": 58, "by DFT, until clearly higher": 3}, "in_PBE0-D3(BJ)": {"bonds_to_the_centre": [{"ligand": "C6H6", "count": 1, "binds": "by 6 of its 6 possible donor atoms", "distances_Å": {"W–C": [2.2, 2.201, 2.296, 2.297, 2.3, 2.3]}, "sum_of_those_bonds'_orders": 2.25, "ligand's_intrinsic_charge_e": -0.17}, {"ligand": "CO", "count": 2, "distances_Å": {"W–C": 1.969}, "bond_order": 1.17, "relaxed_force_constant_N_per_m": 312, "ligand's_intrinsic_charge_e": -0.15}], "angles_degrees": {"C–W–C": [88], "C–W–C6H6": [126]}, "centre's_charge_e": {"intrinsic": 0.47, "Bader": 1.32}, "dipole_moment_D": 4.36, "highest_filled_level_eV": -5.57, "orbital_gap_eV": 2.99, "zero_point_energy_kJ_per_mol": 311.7, "entropy_at_298_K_J_per_mol_K": 413, "strongest_harmonic_infrared_bands_[cm⁻¹,km/mol]": [[304, 28], [808, 44], [1535, 26], [1996, 1297], [2044, 1484]], "atoms_Å": "W 0.000 0.000 0.000; C 1.153 1.675 -1.075; C 1.225 0.435 -1.775; C 1.755 -0.714 -1.120; C 2.206 -0.612 0.229; C 2.012 0.576 0.947; C 1.479 1.733 0.287; H 0.734 2.544 -1.564; H 0.912 0.370 -2.806; H 1.842 -1.648 -1.656; H 2.589 -1.488 0.734; H 2.279 0.625 1.994; H 1.344 2.654 0.837; C -0.607 -1.860 0.221; O -0.888 -2.976 0.296; C -1.629 0.352 -1.050; O -2.526 0.567 -1.742"}}, {"species": "CO", "name": "carbon monoxide", "formula": "CO", "smiles": "[C-]#[O+]", "spin": "singlet"}], "notes_on_the_results": {"doubts": ["In ωB97M-V the triplet of W(C6H6)(CO)2 is only 19 kJ/mol higher, which is too little to be sure of its spin."]}, "run_times": ["search over shapes, conformers and spins, with the learned potential OrbMol-v2, 3 runs (2 to 19 atoms): 11 to 220 s each on 4 vCPUs (AMD EPYC, Intel Xeon).", "PBE0-D3(BJ) relaxations and vibrations, in the DFT code (19 atoms): 1,428 s on 16 vCPUs (AMD EPYC).", "single points in four functionals, with PBE0's charges and bond orders, in the DFT code (19 atoms): 127 s on 16 vCPUs (AMD EPYC).", "PBE0-D3(BJ) relaxations and vibrations, in the DFT code (17 atoms): 1,235 s on 8 vCPUs (AMD EPYC).", "single points in four functionals, with PBE0's charges and bond orders, in the DFT code, 2 runs (17 atoms): 311 to 574 s each on 8 vCPUs (AMD EPYC).", "PBE0-D3(BJ) relaxations and vibrations, in the DFT code (2 atoms): 6 s on 4 vCPUs (AMD EPYC).", "single points in four functionals, with PBE0's charges and bond orders, in the DFT code (2 atoms): 9 s on 4 vCPUs (AMD EPYC).", "PBE0 single points without and with spin–orbit coupling, in the DFT code, 2 runs (17 to 19 atoms): 14 to 20 s each on 8 vCPUs (AMD EPYC).", "CCSD(T) in a triple-zeta basis, and MP2 in a quadruple-zeta one, in the DFT code (19 atoms): 41 s on one H200.", "CCSD(T) in a triple-zeta basis, and MP2 in a quadruple-zeta one, in the DFT code (17 atoms): 885 s on 32 vCPUs (AMD EPYC).", "PBE0 single points without and with spin–orbit coupling, in the DFT code (2 atoms): 3 s on 4 vCPUs (AMD EPYC).", "CCSD(T) in a triple-zeta basis, and MP2 in a quadruple-zeta one, in the DFT code (2 atoms): 3 s on 4 vCPUs (AMD EPYC).", "PBE0-D3(BJ) single points of the two unrelaxed fragments, in the DFT code (17 atoms): 34 s on 8 vCPUs (AMD EPYC)."]}